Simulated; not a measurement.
{"formula": "NaSbTeSe", "space_group": "R3m", "property": "relaxed structure and formation energy", "method": {"name": "r²SCAN+rVV10", "program": "dft"}, "notes": ["A learned potential took the relaxation's first steps, and DFT finished it. No distortion of lower symmetry was looked for, except any that an order of spins or orbitals brings, so the crystal may be unstable against one.", "The values with spin–orbit coupling rest on a further run, with no atom moved. All the others leave it out.", "The hull is built from a list of measured and predicted phases of these elements, in the same method. Most of those were relaxed by a learned potential and then loosely by DFT, which in a few left the potential's cell as it was.", "Our list of phases has no other structure of this formula, so none was compared.", "Without spin–orbit coupling, a narrow gap in r²SCAN+rVV10 of a compound of Sb, Te, Hg or Tl can be too wide as well as too narrow.", "With spin–orbit coupling a gap in r²SCAN+rVV10 is usually too narrow, so it needn't be nearer the real one than the gap without."], "structure": {"cell": {"a": 4.241, "c": 21.702}, "sites": [["Na", "3a", 0, 0, 0], ["Sb", "3a", 0, 0, 0.485], ["Te", "3a", 0, 0, 0.2347], ["Se", "3a", 0, 0, 0.7445]], "relaxed_in": "r²SCAN+rVV10", "before_relaxation": {"source": "a calculated one from the Alexandria database", "space_group": "R3m", "cell": {"a": 4.285, "c": 22.16}, "sites": [["Na", "3a", 0, 0, 0], ["Sb", "3a", 0, 0, 0.4845], ["Te", "3a", 0, 0, 0.2329], ["Se", "3a", 0, 0, 0.7456]]}}, "values": {"formation_energy_eV_per_atom": -0.627, "energy_above_hull_meV_per_atom": 15, "cohesive_energy_eV_per_atom": 2.91, "band_gap_eV": 1.08, "gap_is_direct": false, "least_direct_gap_eV": 1.38, "density_g_per_cm3": 5.18, "volume_Å3_per_atom": 28.16, "magnetic_order": "none", "formation_energy_with_spin_orbit_eV_per_atom": -0.618, "band_gap_with_spin_orbit_eV": 0.92, "least_direct_gap_with_spin_orbit_eV": 1.18, "dimensions_of_bonding": 3, "is_polar": true, "nearest_neighbours_Å": {"Sb–Se": 2.93, "Na–Se": 2.98, "Sb–Te": 3.04}, "neighbours": {"Na": "3 Se at 2.98 Å and 3 Te at 3.25 Å [NaSe₃Te₃ octahedron, angles 81 to 94°]", "Sb": "3 Se at 2.93 Å and 3 Te at 3.04 Å [SbSe₃Te₃ octahedron]", "Te": "3 Sb at 3.04 Å and 3 Na at 3.25 Å", "Se": "3 Sb at 2.93 Å and 3 Na at 2.98 Å"}, "lowest_mixture_of_other_formulas": [{"formula": "NaSbSe2", "space_group": "C2/c", "share_of_atoms": 0.5, "formation_energy_eV_per_atom": -0.751, "structure_is_by_analogy": true}, {"formula": "NaSbTe2", "space_group": "R-3m", "share_of_atoms": 0.5, "formation_energy_eV_per_atom": -0.532, "structure_is_from": "the Materials Project"}], "energy_above_that_mixture_meV_per_atom": 15}, "notes_on_the_results": {"notes": ["Through its 3 Te and 3 Se, Na shares edges with 6 Na and 6 Sb, and corners with 6 Sb. Through its 3 Te and 3 Se, Sb shares edges with 6 Na and 6 Sb, and corners with 6 Na.", "The formation energy is relative to bcc Na, rhombohedral Sb, trigonal Te and trigonal Se.", "No moments survive from a start with parallel spins.", "The band gap is indirect, from a point near k = (0.18, 0.18, 0) to the zone-boundary point k = (0, 0, 1.5). The least direct gap lies at the zone-boundary point k = (0, 0, 1.5). Here k is in the reciprocal axes of the conventional cell."], "on_the_method": {"known_error": "On compounds with a large volume per atom in our tests, it missed measured formation enthalpies by 0.06 eV per atom and volumes by 1.7% on average. Its competing phases and elements may have used any of our builds. Put on one zero, their energies agreed within 0.13 meV per atom in nine of ten, but about one magnetic run in fifty ended in another state."}}, "run_times": {"relaxation_and_ground_state": ["The learned potential PET-MAD, first guess at the structure, which DFT may not use (4 atoms): 7 s on 4 vCPUs (AMD EPYC).", "r²SCAN+rVV10 single point, 3 runs (4 atoms): from 4 s (64 k-points) to 9 s (392 k-points) on 4 vCPUs (Intel Xeon), summing to 22 s.", "r²SCAN+rVV10 relaxation (4 atoms, 108 k-points, 6 steps): 9 s on 4 vCPUs (Intel Xeon).", "r²SCAN+rVV10 single point with band energies, 3 runs (4 atoms, 108 k-points): from 7 s (bands at 23 k-points) to 9 s (bands at 45 k-points) on 4 vCPUs (Intel Xeon), summing to 25 s.", "r²SCAN+rVV10+SOC single point with band energies (4 atoms, 64 k-points, bands at 11 k-points): 11 s on 4 vCPUs (Intel Xeon).", "r²SCAN+rVV10+SOC single point with band energies (4 atoms, 64 k-points, with a search for the band edges over many further k-points): 5 s on 16 vCPUs (Intel Xeon).", "Together these used 6.3 vCPU-minutes."]}}